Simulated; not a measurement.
{"formula": "ThN", "space_group": "Fm-3m", "property": "the formation energy and the cohesive energy", "method": {"name": "the RPA on formation and cohesion, starting from the crystal as relaxed in r²SCAN", "program": "VASP 6.6.1", "as_run": ["VASP calculated the energy by the RPA, with exact exchange, on r²SCAN's orbitals, for the structure that r²SCAN relaxed, and moved no atom."], "by_quantity": ["formation energy: RPA"], "in_general": "Exact exchange plus correlation in the random-phase approximation (RPA), on r²SCAN's orbitals, for the relaxed crystal, its elements and most free atoms, without vibrations. It takes metals and magnets. In our tests it missed 41 measured formation enthalpies by 0.05 eV per atom on average, and r²SCAN by 0.07. Twelve light insulators' cohesive energies were 0.1 to 0.4 eV per atom below the measurements in Goldzak et al. (2022). VASP gives the exchange and correlation energies. In a second check, our DFT code repeats them for the crystal and most elements, but no free atom. Our own scripts combine and extrapolate runs with several cutoffs, k-meshes, boxes and frozen cores.", "caveats": ["The error is judged from the changes with the k-mesh and from tests against a second program. It leaves out the RPA's own error.", "The RPA's orbitals, r²SCAN's and not PBEsol's, were chosen here partly because they matched measured energies and volumes slightly better, in tests that may have included this crystal."]}, "notes": ["VASP calculated the energy by the RPA, with exact exchange, on r²SCAN's orbitals, for the structure that r²SCAN relaxed, and moved no atom.", "The error is judged from the changes with the k-mesh and from tests against a second program. It leaves out the RPA's own error. The calculations went as far as 216 k-points for ThN, with reduced cutoffs on the finest mesh."], "caution": "Some of these results are doubtful; see the notes after them.", "structure": {"cell": {"a": 5.169}, "sites": [["Th", "4a", 0, 0, 0], ["N", "4b", 0.5, 0.5, 0.5]], "relaxed_in": "r²SCAN", "starting_structure": "a measured one from the Crystallography Open Database"}, "values": {"formation_energy_by_the_RPA_in_eV_per_atom": -1.5, "cohesive_energy_by_the_RPA_in_eV_per_atom": null}, "notes_on_the_results": {"notes": ["Formation energy by the RPA: −1.50 ± 0.31 eV per atom, from fcc Th (space group Fm-3m) and N₂ molecules, whose energies were found beforehand. VASP has no atomic dataset made for an actinide's empty states, spin–orbit coupling is left out, and the error has a rough allowance for both. In our tests VASP's RPA missed the measured formation enthalpies of seven relaxed compounds of Th, U, Np and Pu by 0.20 eV per atom on average, mostly by binding them too weakly, and r²SCAN by 0.07. Solid Th is as r²SCAN+rVV10 relaxed it.", "r²SCAN itself gives a formation energy of −1.728 eV per atom.", "There is no cohesive energy by the RPA, since this set-up has no energy for a free atom of Th. r²SCAN itself gives a cohesive energy of 7.09 eV per atom."], "on_the_method": {"caveats": ["VASP has no atomic dataset made for an actinide's empty states, spin–orbit coupling is left out, and the error has a rough allowance for both. In our tests VASP's RPA missed the measured formation enthalpies of seven relaxed compounds of Th, U, Np and Pu by 0.20 eV per atom on average, mostly by binding them too weakly, and r²SCAN by 0.07."], "uncertainty_of_the_calculation": {"formation energy": "0.31 eV per atom"}}}, "run_times": {"this_calculation": ["Choice of k-meshes: 2 s on 4 vCPUs (AMD EPYC).", "VASP, r²SCAN ground state (2 atoms, 18×18×18 k-mesh): 43 s on 16 vCPUs (Intel Xeon).", "VASP, RPA@r²SCAN total energy with its ground state (2 atoms, 32 k-points, 540 eV cutoff, all bands, 360 eV response cutoff): 3.3 min on 16 vCPUs (Intel Xeon).", "VASP, RPA@r²SCAN total energy at reduced cutoffs with its ground state, 3 runs (2 atoms, 400 eV cutoff, bands to 209 eV, 143 eV response cutoff): from 43 s (32 k-points) to 2.5 min (6×6×6 k-mesh) on 16 vCPUs (Intel Xeon), summing to 4.3 min.", "Together these used 2.2 vCPU-hours."]}}